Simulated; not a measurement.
{"formula": "Ni2MnS4", "space_group": "Imma", "property": "band gap", "method": {"name": "HSE06, without phonons or spin–orbit coupling", "program": "dft", "known_error": "In our tests HSE06 and r²SCAN disagreed on which magnets are half-metals, as on Co₂MnSi and Co₂FeSi, and we have no test of one spin's gap against measurement."}, "notes": ["HSE06 exaggerates a metal's splitting of the spins, and can make a half-metal of one that really has no such gap, or no moments.", "The calculation keeps the crystal's symmetry, so it could miss a gap that needs orbitals or charges to order, or atoms to pair.", "The remaining notes are on the crystal's structure and ground state.", "Without a U, r²SCAN can turn an insulating sulfide or selenide with moments into a metal, as r²SCAN did GaV₄S₈ in our tests, though most such metals had no gap in HSE06 either.", "r²SCAN can give a metal moments that are too large, or that the real one lacks, and can choose the wrong order."], "values": {"band_gap_eV": 0.0, "gap_of_one_spin_eV": 1.68}, "structure": {"cell": {"a": 6.762, "b": 6.843, "c": 9.62}, "sites": [["Ni", "4a", 0, 0, 0], ["Ni", "4e", 0, 0.25, 0.6251], ["Mn", "4c", 0.25, 0.25, 0.25], ["S", "8h", 0, 0.0092, 0.2423], ["S", "8i", 0.2339, 0.25, 0.0038]], "relaxed_in": "r²SCAN", "starting_structure": "a calculated one from the Alexandria database"}, "ground_state": {"method": "r²SCAN", "program": "dft", "energy_above_hull_meV_per_atom": 16, "band_gap_eV": 0.0, "magnetic_order": "ferrimagnetic"}, "notes_on_the_results": {"notes": ["It is a half-metal in HSE06: the minority spin has a gap of 1.68 eV, with the Fermi level about 0.3 eV above the gap's lower edge.", "In r²SCAN it isn't a half-metal."]}, "run_times": {"this_property": ["HSE06 single point with band energies, 2 runs (14 atoms, 4×4×4 k-mesh, bands at 6 k-points, spin-polarised): 72 s to 1.7 min each on 16 vCPUs (AMD EPYC).", "PBEsol+U single point, 7 runs (14 atoms, 16 k-points, spin-polarised): 9 to 18 s each on 4 vCPUs (AMD EPYC), summing to 82 s.", "PBEsol+U search for the lowest filling of the orbitals (14 atoms, 16 k-points, spin-polarised, light settings): 19 s on 4 vCPUs (AMD EPYC).", "Together these used 53 vCPU-minutes."]}}